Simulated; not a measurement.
{"defect": "a vacancy of O", "place": "3.1 Å into the amorphous La₂O₃ from interface 1, amorphous La₂O₃ under amorphous SiO₂", "stack": "amorphous La₂O₃ on amorphous SiO₂", "series": ["the O vacancy in a stack of amorphous La₂O₃ on amorphous SiO₂, by its depth at interface 1, amorphous La₂O₃ under amorphous SiO₂"], "model": "The clean cell has 195 atoms and is 11.0 × 11.0 Å in the plane. It repeats 13 Å of amorphous La₂O₃ and 13 Å of amorphous SiO₂, with no vacuum. The periodic stack has 13 Å of amorphous La₂O₃ and 13 Å of amorphous SiO₂, with two abrupt interfaces and no hydrogen. Both glasses were melted and quenched together, with walls to keep their cations from mixing, on the learned potential NEP89, and then annealed on the learned potential PET-MAD, while a restraint kept the layers from polarising along the normal. This one was chosen from 8 that r²SCAN relaxed, by their energies, gaps, built-in fields and odd coordinations. r²SCAN aged it by keeping whichever of 280 local disturbances lowered it, and relaxed its atoms and its period at a fixed area. It is one model of many possible local structures.", "method": "Plane-wave PAW DFT in our DFT code, with waves that fade out about a cutoff of 510 eV and end at 561, the one k-point (¼, ¼, ¼) and 0.01 eV of Gaussian smearing. The meta-GGA r²SCAN and the screened hybrid HSE06 each relaxed all the atoms, at a fixed lattice. The learned potential PET-MAD, which knows no charge, relaxed 40 starts near this site and proposed 12 forms. Rough neutral single points, and then the relaxed states' orbitals, suggested which charges could be stable with the Fermi level between about -0.2 and 5.0 eV on HSE06's scale below. No charge past ±4 was tried, nor past ±2 in a cell that differs from the clean one only by an O atom or an added H. r²SCAN relaxed the likeliest forms, and some that were built by rule, with the charge +2, +1, 0, −1 or −2. In each charge that it held, it also relaxed any new form among the lowest two that another learned potential found from those forms and 32 or more distortions. That search had two rounds, whose starts and forms are counted together, repeats included. The second had more and other distortions, and handed up to twice as many forms to r²SCAN. HSE06 relaxed the lowest of them and further starts, with the charge +2, +1, 0, −1 or −2. Each charge's lowest state was then solved again, in every functional, with a free spin and a search for lower electronic states. A charge counts only if it stays at the defect. Its periodic images are removed by this study's own solution of Komsa and Pasquarello's model, with a Gaussian charge and a fitted dipole between layers of calculated permittivity, lined up at the far atoms. As a check, HSE06 relaxed each state again in a cell of twice the area, without that search. A layer's band edges are calculated apart, in the same functional on a k-mesh, and lined up by the potential at its inner atoms. They are the bulk material's, and lack a thin layer's confinement, though a monolayer's are those of the lone sheet. A crystal's have r²SCAN's shift from spin–orbit coupling, which nothing else has, and a glass's lie in the tails of its bands. No energy has vibrations or temperature.", "known_errors": "Against 10 measured levels of dangling bonds at Si and SiC under SiO₂, HSE06 was 0.58 eV off on average (28% of the gap). That failed our check, as it did no better between like cases than predicting no change. On Si its +1/0 levels were on average 0.31 eV too low (28%), and its 0/−1 levels 0.13 eV too high (12%). On SiC those of a C adatom over a second-layer C, which may not be the measured centre, were 2.01 eV too high (62%). Against 46 measured levels of main-group defects in bulk crystals, placed in the middle of such stacks' channels, HSE06 gave a value for 43, and was 0.13 eV off on average (7% of the gap). That missed our marks, but beat predicting no change between like cases. Against 24 measured levels of transition metals placed likewise, HSE06 was 0.18 eV off on average (13% of the gap). That passed our check. Against 9 measured levels in insulators, which are less surely assigned, HSE06 gave a value for 7, and was 0.54 eV off on average (8% of the insulator's calculated gap), mostly too low. That missed our marks, but beat predicting no change between like cases. Against 36 measured valence offsets at insulators, HSE06 was 0.73 eV off on average (36% of their size), mostly too low. That missed our marks, but beat predicting no change between like cases. HSE06's isotropic hyperfine couplings were a median of 22% from 9 measured ones. That missed our marks, but beat predicting no change between like cases. A 4×4 k-mesh moved r²SCAN's formation energies of seven defects by up to 0.03 eV (about 1%) in a stack on Si that is 12 Å wide, and a Si vacancy's by 0.18 eV (about 5%) in one of 11 Å. The search for forms had one round unless the method says two, and it can miss a lower one, above all in a glass. After one round, a harder search put some charge over 0.1 eV lower in r²SCAN in 18 of 70 random defects, by 0.55 eV on average (19% of those formation energies) and up to 1.3. After two, a third round did so in 8 of 50 others, by 0.47 eV on average (23% of those formation energies) and up to 1.0. A state with fewer than two unpaired electrons had our DFT code's light search for lower electronic states, and its standard one lowered none of 180 such states. In 139 defects, VASP's r²SCAN levels on the same structures differed by 0.02 eV on average (0.8% of the first layer's HSE06 gap).", "notes": ["In a cell of twice the area, charge −2 relaxed to other bonds, which is part of its change there.", "In a cell of twice the area, charge −1 didn't stay at the defect or gave no result, so it may be bound only by the small cell.", "No vacancy was annealed. An ionic glass can close up around an ionised one, so charge +2 may reach lower forms, which would raise its levels. In two bulk cells of amorphous IGZO, anneals gained 0.5 to 0.9 eV, though much of that may have been the glass's own ageing.", "A level within about 1 eV of an edge of amorphous La₂O₃ may be that of a carrier which the glass traps by itself, beside the defect.", "At a level outside the gap of amorphous La₂O₃, one of the two charges would in time give its carrier to those bands. It stays at the defect here, since this thin cell's gap is wider or its own atoms hold it.", "In TASK charge 0 and −1 has another spin than in HSE06.", "In the cell of twice the area, the stack rearranged far from the defect in charge +2, +1 and 0, so that gives no check."], "conventions": "Edges, levels and orbitals count from each functional's own valence edge of amorphous La₂O₃, where that layer comes nearest to the defect. A formation energy has the Fermi level there, and exchanges atoms with O₂ molecules. Atoms keep their numbers in the clean stack. The near atoms' places count from the defect's centre, with z across the layers. Each is at its periodic image nearest that, so a bond may cross the cell's edge. An IAO charge is an atom's charge in our DFT code's intrinsic atomic orbitals. A distortion includes any shift of whole layers against each other, which so small a cell can exaggerate.", "the_site_in_the_clean_stack_in_HSE06": {"atoms": [{"atom": "O126", "bonds_angstrom": ["La 2.250", "La 2.504", "La 2.551", "La 2.586"], "bond_angles_degrees": [94.6, 99.5, 101.6, 104.3, 105.5, 146.0], "iao_charge": -0.71}], "distances_between_its_neighbours_angstrom": [3.69, 3.7, 3.78, 3.99, 4.05, 4.59]}, "band_edges_eV": {"HSE06": {"amorphous La₂O₃": {"valence": 0.0, "conduction": 4.72}, "amorphous SiO₂": {"valence": -2.11, "conduction": 5.37}}, "HISS": {"amorphous La₂O₃": {"valence": 0.0, "conduction": 5.35}, "amorphous SiO₂": {"valence": -2.38, "conduction": 6.16}}, "TASK": {"amorphous La₂O₃": {"valence": 0.0, "conduction": 4.85}, "amorphous SiO₂": {"valence": -2.17, "conduction": 6.33}}, "r²SCAN": {"amorphous La₂O₃": {"valence": 0.0, "conduction": 3.73}, "amorphous SiO₂": {"valence": -1.89, "conduction": 4.47}}}, "lowest held charges as the Fermi level rises through the gap of amorphous La₂O₃": {"HSE06": ["+2", "+1", "0", "−1"], "HISS": ["+2", "+1", "0", "−1"], "TASK": ["+2", "+1", "0", "−1", "−2"], "r²SCAN": ["+2", "+1", "0", "−1"]}, "charge_transition_levels": [{"charges": "+2/+1", "eV": {"HSE06": 3.81, "HISS": 4.29, "TASK": 3.49, "r²SCAN": 3.06}, "against amorphous La₂O₃": {"in the gap": ["HSE06", "HISS", "TASK", "r²SCAN"]}, "in_HSE06": {"both_charges_can_be_the_lowest": true, "from the edges of amorphous La₂O₃, eV": {"over_valence": 3.81, "under_conduction": 0.91}, "from the edges of amorphous SiO₂, eV": {"over_valence": 5.92, "under_conduction": 1.55}, "at the fixed atoms of charge +2": {"vertical_level_eV": 4.74, "relaxation_energy_eV": 0.93}, "at the fixed atoms of charge +1": {"vertical_level_eV": 2.8, "relaxation_energy_eV": 1.01}}}, {"charges": "+1/0", "eV": {"HSE06": 4.14, "HISS": 4.65, "TASK": 3.8, "r²SCAN": 3.36}, "against amorphous La₂O₃": {"in the gap": ["HSE06", "HISS", "TASK", "r²SCAN"]}, "in_HSE06": {"both_charges_can_be_the_lowest": true, "note": "The two charges differ in their bonds, so the distortion and any relaxation energy include that rebonding, which may have a barrier.", "from the edges of amorphous La₂O₃, eV": {"over_valence": 4.14, "under_conduction": 0.58}, "from the edges of amorphous SiO₂, eV": {"over_valence": 6.25, "under_conduction": 1.22}, "at the fixed atoms of charge 0": {"vertical_level_eV": 3.12, "relaxation_energy_eV": 1.03}}}, {"charges": "0/−1", "eV": {"HSE06": 4.39, "HISS": 4.96, "TASK": 4.08, "r²SCAN": 3.62}, "against amorphous La₂O₃": {"in the gap": ["HSE06", "HISS", "TASK", "r²SCAN"]}, "in_HSE06": {"both_charges_can_be_the_lowest": true, "note": "The two charges differ in their bonds, so the distortion and any relaxation energy include that rebonding, which may have a barrier.", "from the edges of amorphous La₂O₃, eV": {"over_valence": 4.39, "under_conduction": 0.33}, "from the edges of amorphous SiO₂, eV": {"over_valence": 6.5, "under_conduction": 0.97}, "at the fixed atoms of charge −1": {"vertical_level_eV": 3.62, "relaxation_energy_eV": 0.77}}}, {"charges": "−1/−2", "eV": {"HSE06": 4.78, "HISS": 5.4, "TASK": 4.77}, "against amorphous La₂O₃": {"over the conduction edge": ["HSE06", "HISS"], "in the gap": ["TASK"]}, "in_HSE06": {"both_charges_can_be_the_lowest": true, "from the edges of amorphous La₂O₃, eV": {"over_valence": 4.78, "under_conduction": -0.06}, "from the edges of amorphous SiO₂, eV": {"over_valence": 6.89, "under_conduction": 0.58}, "at the fixed atoms of charge −2": {"vertical_level_eV": 4.14, "relaxation_energy_eV": 0.64}}}], "U = E(q+1) + E(q−1) − 2E(q), in eV, by q": {"+1": {"HSE06": 0.33, "HISS": 0.36, "TASK": 0.31, "r²SCAN": 0.3}, "0": {"HSE06": 0.25, "HISS": 0.31, "TASK": 0.29, "r²SCAN": 0.26}, "−1": {"HSE06": 0.39, "HISS": 0.44, "TASK": 0.69}}, "charge_states": [{"charge": "+2", "formation_energy_eV": {"HSE06": -2.08, "HISS": -2.84, "r²SCAN": -0.46}, "in_HSE06": {"net_spin_moment_mu_B": 0, "atoms": [{"atom": "La1", "bonds_angstrom": {"O70": 2.239, "O167": 2.281, "O64": 2.365, "O157": 2.429, "O84": 2.534}, "iao_charge": 1.14, "iao_charge_in_the_clean_stack": 1.08}, {"atom": "La31", "bonds_angstrom": {"O142": 2.296, "O85": 2.346, "O158": 2.491, "O70": 2.501, "O45": 2.794}, "iao_charge": 1.22, "iao_charge_in_the_clean_stack": 1.21}, {"atom": "La20", "bonds_angstrom": {"O178": 2.345, "O89": 2.391, "O146": 2.395, "O88": 2.477, "O73": 2.588, "O158": 2.781}, "iao_charge": 1.17, "iao_charge_in_the_clean_stack": 1.21}, {"atom": "La34", "bonds_angstrom": {"O89": 2.291, "O190": 2.362, "O62": 2.451, "O63": 2.477, "O45": 2.611, "O64": 2.825}, "iao_charge": 1.18, "iao_charge_in_the_clean_stack": 1.2}, {"atom": "La19", "bonds_angstrom": {"O74": 2.369, "O153": 2.407, "O184": 2.413, "O48": 2.439, "O131": 2.635, "O168": 2.654}, "iao_charge": 1.18, "iao_charge_in_the_clean_stack": 1.16}, {"atom": "O177", "bonds_angstrom": {"La7": 2.167, "La4": 2.353, "La28": 2.535}, "bond_angles_degrees": [92.0, 118.5, 138.6], "iao_charge": -0.69, "iao_charge_in_the_clean_stack": -0.7}], "distances_across_the_defect_angstrom": {"La1–La31": 4.1, "La1–La34": 4.2, "La20–La34": 4.38, "La31–La34": 4.41, "La31–La20": 4.44, "La1–La20": 5.17}, "new_bonds_angstrom": {"La19–O168": 2.65, "La20–O73": 2.59, "La34–O62": 2.45}, "broken_bonds_angstrom": {"La19–O177": 3.22}, "largest_move_of_a_host_atom_angstrom": {"within 5 Å": 0.54, "beyond": 0.46}, "localised_orbitals": [{"eV": 4.53, "spin": "both", "filling": 0.0, "share_on_the_near_atoms": 0.78, "largest_shares": {"La1": 0.21, "La31": 0.07, "O88": 0.07, "O89": 0.07}}], "included_correction_for_periodic_images_eV": -0.03, "near_atoms_angstrom": {"O89": [-1.91, 0.59, -1.07], "La1": [1.25, -0.3, 2.14], "La31": [-0.38, -2.52, -0.89], "O70": [0.9, -2.32, 1.25], "O64": [-0.38, 1.38, 2.52], "La20": [-0.24, 1.66, -2.41], "La34": [-2.7, 0.67, 1.08], "O45": [-2.0, -1.83, 1.28], "O158": [0.15, -1.06, -2.85], "O88": [2.17, 1.18, -2.1], "O167": [3.26, 0.67, 1.66], "O146": [-0.15, 3.88, -1.52], "O190": [-2.71, 3.03, 1.05], "La12": [4.14, 0.71, -0.59], "La36": [-0.98, -3.0, 2.96], "La18": [2.26, -0.66, -3.64], "O157": [0.5, -1.45, 4.15], "O142": [-2.26, -3.83, -0.94], "O178": [-2.11, 1.6, -3.81], "O85": [0.99, -4.23, -1.73], "O84": [2.95, -1.47, 3.6], "O74": [3.73, 3.22, 0.3], "O63": [-3.7, 0.53, 3.34], "O62": [-4.95, -0.25, 0.75], "La4": [1.87, 4.8, -0.53], "O73": [1.08, 3.22, -3.99], "La7": [2.84, -3.77, 2.34], "La28": [3.69, -3.55, -1.97], "O177": [3.24, -4.5, 0.34], "O168": [5.48, 2.06, -1.92], "O153": [-3.6, 4.6, -2.18], "O184": [3.57, 4.89, -2.18], "O131": [-5.24, -3.97, -1.18], "O48": [-4.05, 5.47, 0.88], "La19": [5.46, 4.44, -0.76]}}}, {"charge": "+1", "formation_energy_eV": {"HSE06": 1.73, "HISS": 1.45, "r²SCAN": 2.6}, "in_HSE06": {"net_spin_moment_mu_B": 1, "atoms": [{"atom": "La1", "bonds_angstrom": {"O167": 2.293, "O70": 2.321, "O64": 2.358, "O157": 2.499, "O84": 2.634}, "iao_charge": 0.95, "iao_charge_in_the_clean_stack": 1.08}, {"atom": "La31", "bonds_angstrom": {"O142": 2.341, "O85": 2.389, "O70": 2.49, "O158": 2.576, "O45": 2.727}, "iao_charge": 1.14, "iao_charge_in_the_clean_stack": 1.21}, {"atom": "La20", "bonds_angstrom": {"O89": 2.368, "O178": 2.397, "O146": 2.45, "O88": 2.518, "O158": 2.66, "O73": 2.756}, "iao_charge": 1.13, "iao_charge_in_the_clean_stack": 1.21}, {"atom": "La34", "bonds_angstrom": {"O89": 2.267, "O190": 2.376, "O63": 2.498, "O62": 2.52, "O45": 2.6, "O64": 2.801}, "iao_charge": 1.15, "iao_charge_in_the_clean_stack": 1.2}], "distances_across_the_defect_angstrom": {"La1–La31": 3.92, "La1–La34": 4.09, "La20–La34": 4.23, "La31–La20": 4.3, "La31–La34": 4.32, "La1–La20": 4.96}, "new_bonds_angstrom": {"La19–O168": 2.7, "La20–O73": 2.76, "La34–O62": 2.52}, "largest_move_of_a_host_atom_angstrom": {"within 5 Å": 0.36, "beyond": 0.44}, "hirshfeld_spins": {"La1": 0.32, "La31": 0.18, "La20": 0.14, "La34": 0.08}, "hyperfine_couplings_MHz": [{"atom": "La1", "isotope": "La-139", "isotropic": 624.5, "principal_values": [597.6, 599.5, 676.5]}, {"atom": "La31", "isotope": "La-139", "isotropic": 136.6, "principal_values": [119.0, 121.4, 169.3]}, {"atom": "La20", "isotope": "La-139", "isotropic": 99.2, "principal_values": [90.2, 92.7, 114.6]}, {"atom": "La34", "isotope": "La-139", "isotropic": 41.5, "principal_values": [37.8, 38.9, 47.8]}], "localised_orbitals": [{"eV": 3.3, "spin": "up", "filling": 1.0, "share_on_the_near_atoms": 0.91, "largest_shares": {"La1": 0.29, "La31": 0.13, "La20": 0.09, "O89": 0.08}}, {"eV": 4.77, "spin": "down", "filling": 0.0, "share_on_the_near_atoms": 0.63, "largest_shares": {"La1": 0.13, "La20": 0.08, "La31": 0.06, "O88": 0.05}}], "included_correction_for_periodic_images_eV": -0.02, "near_atoms_angstrom": {"La1": [1.22, -0.29, 2.05], "O89": [-2.11, 0.65, -1.13], "La31": [-0.33, -2.47, -0.82], "La20": [-0.27, 1.56, -2.31], "La34": [-2.64, 0.66, 1.07], "O64": [-0.39, 1.35, 2.6], "O70": [0.91, -2.48, 1.34], "O45": [-1.98, -1.85, 1.27], "O158": [0.12, -1.0, -2.89], "O88": [2.22, 1.18, -2.2], "O167": [3.26, 0.67, 1.67], "O146": [-0.15, 3.88, -1.52], "O190": [-2.67, 3.03, 1.07], "La12": [4.08, 0.71, -0.6], "La36": [-0.94, -3.02, 2.96], "La18": [2.26, -0.65, -3.66], "O157": [0.49, -1.46, 4.13], "O142": [-2.24, -3.82, -0.94], "O178": [-2.14, 1.6, -3.81], "O85": [1.04, -4.2, -1.72], "O84": [2.97, -1.52, 3.58], "O63": [-3.69, 0.54, 3.34], "O62": [-4.96, -0.27, 0.75], "O73": [1.09, 3.25, -4.02]}}, "higher_forms_without_the_electronic_search": {"r²SCAN": [{"eV_higher": 1.04, "net_spin_moment_mu_B": 1, "new_bonds_angstrom": {"La12–O89": 2.54}, "broken_bonds_angstrom": {"La20–O89": 4.75, "La34–O62": 3.94}}]}}, {"charge": "0", "formation_energy_eV": {"HSE06": 5.87, "HISS": 6.1, "r²SCAN": 5.96}, "in_HSE06": {"net_spin_moment_mu_B": 0, "atoms": [{"atom": "La1", "bonds_angstrom": {"O167": 2.289, "O70": 2.355, "O64": 2.381, "O157": 2.533, "O84": 2.611}, "iao_charge": 0.89, "iao_charge_in_the_clean_stack": 1.08}, {"atom": "La31", "bonds_angstrom": {"O142": 2.333, "O85": 2.385, "O70": 2.465, "O158": 2.62, "O45": 2.728}, "iao_charge": 1.1, "iao_charge_in_the_clean_stack": 1.21}, {"atom": "La20", "bonds_angstrom": {"O89": 2.361, "O178": 2.399, "O146": 2.468, "O88": 2.507, "O158": 2.647, "O73": 2.753}, "iao_charge": 1.12, "iao_charge_in_the_clean_stack": 1.21}, {"atom": "La34", "bonds_angstrom": {"O89": 2.273, "O190": 2.391, "O62": 2.448, "O63": 2.498, "O45": 2.589, "O64": 2.852}, "iao_charge": 1.14, "iao_charge_in_the_clean_stack": 1.2}], "distances_across_the_defect_angstrom": {"La1–La31": 3.88, "La1–La34": 4.15, "La20–La34": 4.19, "La31–La20": 4.27, "La31–La34": 4.3, "La1–La20": 4.94}, "new_bonds_angstrom": {"La20–O73": 2.75, "La34–O62": 2.45}, "largest_move_of_a_host_atom_angstrom": {"within 5 Å": 0.54, "beyond": 0.19}, "hirshfeld_spins": {"La1": -0.2, "La7": 0.19, "La31": -0.16, "La20": -0.14}, "localised_orbitals": [{"eV": 3.4, "spin": "down", "filling": 1.0, "share_on_the_near_atoms": 0.91, "largest_shares": {"La1": 0.29, "La31": 0.15, "La20": 0.09, "O88": 0.08}}, {"eV": 3.46, "spin": "up", "filling": 1.0, "share_on_the_near_atoms": 0.35, "largest_shares": {"La7": 0.15, "La12": 0.1, "La28": 0.08, "O70": 0.07}}, {"eV": 4.87, "spin": "up", "filling": 0.0, "share_on_the_near_atoms": 0.53, "largest_shares": {"La1": 0.11, "La20": 0.07, "La31": 0.05, "La18": 0.05}}], "included_correction_for_periodic_images_eV": 0.0, "near_atoms_angstrom": {"La1": [1.29, -0.33, 1.98], "O89": [-2.12, 0.58, -1.14], "La31": [-0.36, -2.45, -0.81], "La20": [-0.3, 1.54, -2.31], "O64": [-0.3, 1.35, 2.56], "La34": [-2.64, 0.68, 1.07], "O45": [-2.01, -1.82, 1.28], "O70": [0.83, -2.55, 1.35], "O158": [0.09, -1.0, -2.94], "O88": [2.17, 1.15, -2.18], "O167": [3.26, 0.79, 1.66], "La12": [4.09, 0.63, -0.64], "O146": [-0.22, 3.89, -1.55], "O190": [-2.65, 3.07, 1.09], "La36": [-0.92, -3.01, 2.96], "O157": [0.5, -1.42, 4.12], "La18": [2.23, -0.59, -3.74], "O142": [-2.27, -3.79, -0.94], "O85": [1.03, -4.18, -1.69], "O178": [-2.19, 1.62, -3.78], "O84": [2.98, -1.49, 3.59], "O62": [-4.89, -0.19, 0.68], "O63": [-3.7, 0.49, 3.32], "O73": [1.09, 3.21, -3.99]}}, "higher_forms_without_the_electronic_search": {"r²SCAN": [{"eV_higher": 0.37, "net_spin_moment_mu_B": 0}]}}, {"charge": "−1", "formation_energy_eV": {"HSE06": 10.26, "HISS": 11.06, "r²SCAN": 9.58}, "in_HSE06": {"net_spin_moment_mu_B": 1, "atoms": [{"atom": "La1", "bonds_angstrom": {"O167": 2.288, "O70": 2.365, "O64": 2.389, "O157": 2.578, "O84": 2.643}, "iao_charge": 0.85, "iao_charge_in_the_clean_stack": 1.08}, {"atom": "La31", "bonds_angstrom": {"O85": 2.367, "O142": 2.38, "O70": 2.446, "O158": 2.63, "O45": 2.816}, "iao_charge": 1.04, "iao_charge_in_the_clean_stack": 1.21}, {"atom": "La20", "bonds_angstrom": {"O89": 2.347, "O178": 2.394, "O146": 2.49, "O158": 2.549, "O88": 2.579, "O73": 2.915}, "iao_charge": 1.1, "iao_charge_in_the_clean_stack": 1.21}, {"atom": "La34", "bonds_angstrom": {"O89": 2.264, "O190": 2.399, "O62": 2.44, "O63": 2.516, "O45": 2.577, "O64": 2.885}, "iao_charge": 1.1, "iao_charge_in_the_clean_stack": 1.2}, {"atom": "La16", "bonds_angstrom": {"O76": 2.304, "O195": 2.35, "O55": 2.444, "O137": 2.461, "O47": 2.465}, "iao_charge": 1.1, "iao_charge_in_the_clean_stack": 1.1}, {"atom": "O87", "bonds_angstrom": {"La35": 2.264, "La10": 2.296, "La32": 2.312}, "bond_angles_degrees": [108.6, 119.6, 128.7], "iao_charge": -0.68, "iao_charge_in_the_clean_stack": -0.69}, {"atom": "La24", "bonds_angstrom": {"O48": 2.336, "O131": 2.364, "O45": 2.41, "O142": 2.432, "O187": 2.671, "O181": 2.971}, "iao_charge": 1.15, "iao_charge_in_the_clean_stack": 1.19}, {"atom": "O62", "bonds_angstrom": {"La15": 2.367, "La34": 2.44, "La12": 2.483}, "bond_angles_degrees": [98.1, 108.4, 137.4], "iao_charge": -0.78, "iao_charge_in_the_clean_stack": -0.8}], "distances_across_the_defect_angstrom": {"La1–La31": 3.81, "La20–La34": 4.09, "La1–La34": 4.13, "La31–La20": 4.19, "La31–La34": 4.31, "La1–La20": 4.87}, "new_bonds_angstrom": {"La3–O134": 2.97, "La19–O168": 2.86, "La34–O62": 2.44}, "broken_bonds_angstrom": {"La16–O87": 3.42, "La24–O62": 3.2}, "largest_move_of_a_host_atom_angstrom": {"within 5 Å": 0.58, "beyond": 0.93}, "hirshfeld_spins": {"La1": 0.28, "La7": 0.16, "La20": 0.15, "La15": 0.13}, "hyperfine_couplings_MHz": [{"atom": "La1", "isotope": "La-139", "isotropic": 449.8, "principal_values": [421.5, 428.6, 499.2]}, {"atom": "La7", "isotope": "La-139", "isotropic": 149.7, "principal_values": [134.7, 135.3, 179.2]}, {"atom": "La18", "isotope": "La-139", "isotropic": -150.0, "principal_values": [-164.8, -143.9, -141.4]}, {"atom": "La20", "isotope": "La-139", "isotropic": 133.0, "principal_values": [121.3, 125.2, 152.5]}], "localised_orbitals": [{"eV": 3.52, "spin": "up", "filling": 1.0, "share_on_the_near_atoms": 0.73, "largest_shares": {"La1": 0.2, "La31": 0.1, "La20": 0.08, "O89": 0.06}}, {"eV": 3.67, "spin": "up", "filling": 1.0, "share_on_the_near_atoms": 0.5, "largest_shares": {"La1": 0.14, "La7": 0.12, "La12": 0.07, "La28": 0.07}}, {"eV": 3.78, "spin": "down", "filling": 1.0, "share_on_the_near_atoms": 0.62, "largest_shares": {"La28": 0.17, "La31": 0.12, "La12": 0.1, "La1": 0.1}}, {"eV": 5.25, "spin": "down", "filling": 0.0, "share_on_the_near_atoms": 0.42, "largest_shares": {"La28": 0.08, "La1": 0.07, "La31": 0.06, "La20": 0.05}}, {"eV": 5.34, "spin": "up", "filling": 0.0, "share_on_the_near_atoms": 0.53, "largest_shares": {"La1": 0.09, "La28": 0.09, "La31": 0.08, "La12": 0.07}}], "included_correction_for_periodic_images_eV": -0.02, "near_atoms_angstrom": {"La1": [1.3, -0.35, 1.91], "O89": [-2.23, 0.5, -1.18], "La31": [-0.3, -2.48, -0.81], "La20": [-0.39, 1.44, -2.29], "La34": [-2.62, 0.64, 1.05], "O64": [-0.26, 1.33, 2.56], "O70": [0.79, -2.6, 1.37], "O45": [-2.04, -1.85, 1.31], "O158": [0.04, -0.98, -2.94], "O88": [2.17, 1.11, -2.17], "O167": [3.26, 0.8, 1.68], "O146": [-0.22, 3.82, -1.56], "O190": [-2.61, 3.04, 1.08], "La12": [4.11, 0.62, -0.62], "La18": [2.27, -0.66, -3.61], "La36": [-0.93, -3.02, 2.97], "O157": [0.5, -1.42, 4.12], "O142": [-2.27, -3.81, -0.95], "O178": [-2.25, 1.61, -3.78], "O85": [0.94, -4.29, -1.7], "O84": [2.98, -1.51, 3.58], "O62": [-4.91, -0.12, 0.68], "O63": [-3.69, 0.49, 3.32], "La24": [-3.96, -3.18, 0.68], "O73": [1.11, 3.23, -4.04], "La35": [-1.17, -2.01, -4.81], "O47": [-3.42, -1.82, -3.75], "La15": [5.04, -0.37, 2.78], "O181": [-3.23, -4.11, 3.41], "O131": [-5.23, -3.9, -1.17], "O187": [-5.46, -2.84, 2.87], "La10": [-2.06, 1.53, -6.3], "O87": [-2.11, -0.76, -6.45], "O48": [-4.04, 5.5, 0.92], "O195": [-4.84, 0.65, -4.9], "O55": [4.71, -3.4, -4.1], "La16": [-5.25, -1.61, -5.39], "O137": [4.27, -0.88, -7.21], "O76": [-4.29, -2.85, -7.08], "La32": [-2.36, -2.09, -8.33]}}}, {"charge": "−2", "formation_energy_eV": {"HSE06": 15.05, "HISS": 16.46}, "in_HSE06": {"net_spin_moment_mu_B": 0, "atoms": [{"atom": "La1", "bonds_angstrom": {"O167": 2.285, "O64": 2.393, "O70": 2.416, "O157": 2.61, "O84": 2.702}, "iao_charge": 0.77, "iao_charge_in_the_clean_stack": 1.08}, {"atom": "La31", "bonds_angstrom": {"O142": 2.366, "O70": 2.405, "O85": 2.433, "O158": 2.724, "O45": 2.728}, "iao_charge": 1.04, "iao_charge_in_the_clean_stack": 1.21}, {"atom": "La20", "bonds_angstrom": {"O89": 2.353, "O88": 2.475, "O158": 2.496, "O178": 2.522, "O146": 2.599}, "iao_charge": 1.0, "iao_charge_in_the_clean_stack": 1.21}, {"atom": "La34", "bonds_angstrom": {"O89": 2.274, "O190": 2.409, "O62": 2.445, "O63": 2.523, "O45": 2.603, "O64": 2.851}, "iao_charge": 1.07, "iao_charge_in_the_clean_stack": 1.2}, {"atom": "La16", "bonds_angstrom": {"O76": 2.315, "O195": 2.32, "O55": 2.419, "O47": 2.442, "O137": 2.491}, "iao_charge": 1.09, "iao_charge_in_the_clean_stack": 1.1}, {"atom": "O87", "bonds_angstrom": {"La35": 2.269, "La10": 2.306, "La32": 2.309}, "bond_angles_degrees": [108.1, 118.6, 129.5], "iao_charge": -0.68, "iao_charge_in_the_clean_stack": -0.69}, {"atom": "La24", "bonds_angstrom": {"O48": 2.338, "O131": 2.368, "O45": 2.41, "O142": 2.466, "O187": 2.629, "O181": 3.109}, "iao_charge": 1.12, "iao_charge_in_the_clean_stack": 1.19}, {"atom": "O62", "bonds_angstrom": {"La15": 2.368, "La34": 2.445, "La12": 2.503}, "bond_angles_degrees": [95.4, 108.7, 143.3], "iao_charge": -0.78, "iao_charge_in_the_clean_stack": -0.8}], "distances_across_the_defect_angstrom": {"La1–La31": 3.79, "La20–La34": 3.99, "La31–La20": 4.05, "La1–La34": 4.11, "La31–La34": 4.22, "La1–La20": 4.73}, "new_bonds_angstrom": {"La3–O134": 3.15, "La19–O168": 2.94, "La34–O62": 2.45}, "broken_bonds_angstrom": {"La16–O87": 3.36, "La24–O62": 3.21}, "largest_move_of_a_host_atom_angstrom": {"within 5 Å": 0.74, "beyond": 0.36}, "hirshfeld_spins": {"La12": 0.06, "La34": -0.06, "La20": -0.05, "La18": 0.02}, "localised_orbitals": [{"eV": 3.99, "spin": "up", "filling": 1.0, "share_on_the_near_atoms": 0.59, "largest_shares": {"La1": 0.14, "La12": 0.13, "La28": 0.09, "La31": 0.08}}, {"eV": 4.06, "spin": "down", "filling": 1.0, "share_on_the_near_atoms": 0.68, "largest_shares": {"La1": 0.16, "La20": 0.09, "La31": 0.08, "La12": 0.08}}, {"eV": 4.27, "spin": "down", "filling": 1.0, "share_on_the_near_atoms": 0.57, "largest_shares": {"La1": 0.14, "La7": 0.09, "La12": 0.09, "La20": 0.08}}, {"eV": 4.4, "spin": "up", "filling": 1.0, "share_on_the_near_atoms": 0.61, "largest_shares": {"La1": 0.16, "La12": 0.09, "La20": 0.09, "La7": 0.07}}], "included_correction_for_periodic_images_eV": -0.03, "near_atoms_angstrom": {"La1": [1.28, -0.32, 1.94], "O89": [-2.24, 0.34, -1.17], "La20": [-0.36, 1.33, -2.17], "La31": [-0.37, -2.45, -0.73], "La34": [-2.61, 0.64, 1.05], "O64": [-0.33, 1.31, 2.63], "O70": [0.76, -2.61, 1.39], "O45": [-2.07, -1.89, 1.32], "O158": [0.07, -0.99, -2.99], "O88": [2.11, 1.1, -2.27], "O167": [3.24, 0.84, 1.71], "La12": [3.99, 0.52, -0.59], "O190": [-2.63, 3.05, 1.03], "O146": [-0.22, 3.86, -1.6], "La36": [-0.94, -3.04, 2.99], "La18": [2.25, -0.62, -3.74], "O157": [0.5, -1.47, 4.15], "O142": [-2.3, -3.79, -0.96], "O85": [1.01, -4.22, -1.69], "O178": [-2.31, 1.59, -3.74], "O84": [3.0, -1.56, 3.62], "O62": [-4.92, -0.06, 0.66], "O63": [-3.69, 0.49, 3.33], "La24": [-4.03, -3.14, 0.67], "La35": [-1.18, -2.02, -4.81], "O47": [-3.42, -1.83, -3.77], "La15": [5.02, -0.38, 2.75], "O181": [-3.21, -4.15, 3.5], "O131": [-5.25, -3.92, -1.2], "O187": [-5.41, -2.83, 2.89], "La10": [-2.04, 1.53, -6.27], "O87": [-2.13, -0.77, -6.45], "O48": [-4.05, -5.47, 0.94], "O195": [-4.92, 0.61, -4.9], "O55": [4.76, -3.39, -4.12], "La16": [-5.22, -1.63, -5.42], "O137": [4.25, -0.92, -7.25], "O76": [-4.27, -2.87, -7.12], "La32": [-2.35, -2.09, -8.32]}}, "change of HSE06's formation energy in a cell of twice the area, eV": -0.06}], "to_add_to_HSE06's_formation_energies_eV": {"with O from amorphous La₂O₃ that is in equilibrium with the element La": -5.65}, "charges_tried_and_not_held": {"r²SCAN": {"−2": "an electron lay in the stack's own empty states, wholly or in part"}}, "agreement_of_the_functionals": {"formation_energies_of_one_sign": "5 of 5"}, "run_times": ["r²SCAN relaxation in our DFT code, 26 runs (194 to 195 atoms): 94 to 1,152 s each on 16 vCPUs (AMD EPYC, AMD EPYC 9755, Intel Xeon).", "search of the defect's forms with the learned potential PET-MAD, 2 runs (194 atoms): 153 to 225 s each on 16 vCPUs (AMD EPYC).", "r²SCAN single point with a search for lower states in our DFT code, 6 runs (194 to 195 atoms): 114 to 1,136 s each on 16 vCPUs (AMD EPYC, Intel Xeon).", "r²SCAN rough single points on the proposed forms in our DFT code, 2 runs (194 atoms): 47 to 99 s each on 16 vCPUs (AMD EPYC).", "relaxations with a learned potential, and not DFT, 9 runs (194 atoms): 7 to 21 s each on one shared H100.", "HSE06 relaxation in our DFT code, 7 runs (194 to 195 atoms): 438 to 3,156 s each on 16 vCPUs (AMD EPYC, Intel Xeon).", "HSE06 single point with a search for lower states in our DFT code (195 atoms): 28 s on one H200.", "HSE06 single point with a search for lower states in our DFT code, 5 runs (194 atoms): 30 to 109 s each on one H100.", "HISS single point with a search for lower states in our DFT code, 5 runs (194 atoms): 566 to 2,465 s each on 32 vCPUs (AMD EPYC, Intel Xeon).", "HISS single point with a search for lower states in our DFT code (195 atoms): 43 s on one H200.", "TASK single point with a search for lower states in our DFT code, 6 runs (194 to 195 atoms): 116 to 3,220 s each on 16 vCPUs (AMD EPYC, Intel Xeon).", "HSE06 single point with a search for lower states in our DFT code, 7 runs (194 atoms): 530 to 7,885 s each on 32 vCPUs (AMD EPYC, Intel Xeon).", "HSE06 relaxation in our DFT code, 6 runs (389 to 390 atoms): 36 to 146 s each on one H100."]}